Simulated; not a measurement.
{"formula": "C4H12AuN", "space_group": "P4/nmm", "property": "orbital make-up of the electronic states", "method": {"name": "r²SCAN+rVV10, with Löwdin's projections of the states", "program": "our DFT code", "known_error": "In our tests on 61 crystals, our DFT code and VASP agreed within 0.05 eV on a centre and 1 point on a share nine times in ten, but another choice of orbitals often changes a share by 10 to 60% of itself, and typically moves a centre by 0.1 eV, or by 0.3 for an early metal's d and 0.7 for a metal's p."}, "notes": ["Our DFT code projects the states on free atoms' orbitals, made orthogonal by Löwdin's method, and our own script averages over energy, so counts and shares are approximate.", "A shell's centre is the mean energy of the middle 80% of its filled states, over all its element's atoms, and its marks are the means around their 10% and 90% points. Its count includes its share of the bonds, so a formally empty shell has one too.", "Energies are from the valence-band top, and states are counted down to −12 eV. A shell may have gaps between its marks, so its centre is a mean and needn't be a level. Weight in a distant band can pull a mark far out, and the centre too.", "The shares of the highest filled and the lowest empty state are means over any states that are degenerate with them. Those within 0.3 eV can differ, since a flatter band nearby can outweigh that state.", "These states are calculated without spin–orbit coupling, which would split Au 5d.", "The remaining notes are on the crystal's structure and ground state.", "In a crystal of molecules, the gap in r²SCAN+rVV10 was typically 35 to 45% narrower than by G₀W₀ in our tests.", "With spin–orbit coupling a gap in r²SCAN+rVV10 is usually too narrow, so it needn't be nearer the real one than the gap without."], "caution": "Some of these results are doubtful; see the notes after them.", "values": {"filled_shells": {"N 2p": {"electrons_per_atom": 2.3, "centre_eV": -7.3, "lower_mark_eV": -8.9, "upper_mark_eV": -5.1}, "H 1s": {"electrons_per_atom": 0.7, "centre_eV": -6.5, "lower_mark_eV": -10.2, "upper_mark_eV": -5.1}, "Au 5d": {"electrons_per_atom": 9.9, "centre_eV": -1.15, "lower_mark_eV": -1.2, "upper_mark_eV": -1.1}, "C 2p": {"electrons_per_atom": 3.1, "centre_eV": -6.42, "lower_mark_eV": -8.9, "upper_mark_eV": -5.1}}, "shares_within_0.3_eV_of_the_valence_band_top_percent": {"C 2p": 7, "H 1s": 1, "N 2p": 1, "the rest": 90}, "shares_within_0.3_eV_of_the_conduction_band_bottom_percent": {"H 1s": 29, "C 2p": 17, "N 2p": 1, "the rest": 52}, "shares_of_the_highest_filled_state_percent": {"C 2p": 9, "N 2p": 2, "H 1s": 1, "the rest": 89}, "shares_of_the_lowest_empty_state_percent": {"H 1s": 41, "C 2p": 6, "the rest": 53}}, "structure": {"origin_choice": 2, "cell": {"a": 7.489, "c": 5.351}, "sites": [["N", "2a", 0.75, 0.25, 0], ["H", "8i", 0.25, 0.0297, 0.0411], ["H", "16k", 0.0918, 0.63, 0.7223], ["Au", "2c", 0.25, 0.25, 0.638], ["C", "8i", 0.25, 0.5879, 0.1623]], "relaxed_in": "r²SCAN+rVV10", "starting_structure": "a measured one from the Crystallography Open Database"}, "ground_state": {"method": "r²SCAN+rVV10", "program": "our DFT code", "energy_above_hull_meV_per_atom": 198, "magnetic_order": "none"}, "notes_on_the_results": {"notes": ["What a shell has below the lowest energy that is counted, as in the 2s bands of N, O and F, is left out, so its count can be short. That limit may run through a band here, so the marks and centres of H 1s may depend on it.", "The rest of the states lies in shells that aren't named, such as most elements' outer s, or in no orbital, as between the atoms. At the valence-band top and conduction-band bottom it is so large that the named shells are a poor description. Most metals' empty p shells aren't projected on, so their neighbours' counts and shares take in part of that weight."]}, "run_times": {"this_property": ["Our DFT code, r²SCAN+rVV10 single point with density of states (36 atoms, 80 k-points, 704-point k-mesh for the density of states): 22 s on 16 vCPUs (Intel Xeon)."]}}